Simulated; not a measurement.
{"formula": "C7H4N4S", "space_group": "P2_1/c", "property": "orbital make-up of the electronic states", "method": {"name": "r²SCAN+rVV10, with Löwdin's projections of the states", "program": "our DFT code", "known_error": "In our tests on 61 crystals, our DFT code and VASP agreed within 0.05 eV on a centre and 1 point on a share nine times in ten, but another choice of orbitals often changes a share by 10 to 60% of itself, and typically moves a centre by 0.1 eV, or by 0.3 for an early metal's d and 0.7 for a metal's p."}, "notes": ["Our DFT code projects the states on free atoms' orbitals, made orthogonal by Löwdin's method, and our own script averages over energy, so counts and shares are approximate.", "A shell's centre is the mean energy of the middle 80% of its filled states, over all its element's atoms, and its marks are the means around their 10% and 90% points. Its count includes its share of the bonds, so a formally empty shell has one too.", "Energies are from the valence-band top, and states are counted down to −12 eV. A shell may have gaps between its marks, so its centre is a mean and needn't be a level. Weight in a distant band can pull a mark far out, and the centre too.", "The shares of the highest filled and the lowest empty state are means over any states that are degenerate with them. Those within 0.3 eV can differ, since a flatter band nearby can outweigh that state.", "The rest of the states lies in shells that aren't named, such as most elements' outer s, or in no orbital, as between the atoms.", "The remaining notes are on the crystal's structure and ground state.", "In a crystal of molecules, the gap in r²SCAN+rVV10 was typically 35 to 45% narrower than by G₀W₀ in our tests."], "caution": "Some of these results are doubtful; see the notes after them.", "structure": {"cell": {"a": 8.609, "b": 9.267, "c": 9.033, "beta": 90.83}, "sites": [["C", "4e", 0.0825, 0.133, 0.3], ["C", "4e", 0.147, 0.2382, 0.3884], ["C", "4e", 0.2425, 0.1814, 0.5021], ["C", "4e", 0.2487, 0.0324, 0.4997], ["C", "4e", 0.2629, 0.6824, 0.5298], ["C", "4e", 0.3353, 0.5609, 0.0964], ["C", "4e", 0.3443, 0.711, 0.1094], ["H", "4e", 0.0063, 0.1442, 0.2046], ["H", "4e", 0.1271, 0.1474, 0.8734], ["H", "4e", 0.3038, 0.2479, 0.5824], ["H", "4e", 0.4726, 0.0906, 0.728], ["N", "4e", 0.1949, 0.5952, 0.4639], ["N", "4e", 0.4374, 0.5147, 0.2012], ["N", "4e", 0.4499, 0.7431, 0.2191], ["N", "4e", 0.4948, 0.124, 0.2267], ["S", "4e", 0.1368, 0.5355, 0.8554]], "relaxed_in": "r²SCAN+rVV10", "starting_structure": "a measured one from the Crystallography Open Database"}, "values": {"filled_shells": {"C 2p": {"electrons_per_atom": 2.6, "centre_eV": -4.93, "lower_mark_eV": -9.5, "upper_mark_eV": -0.9}, "H 1s": {"electrons_per_atom": 0.6, "centre_eV": -6.65, "lower_mark_eV": -10.2, "upper_mark_eV": -3.9}, "N 2p": {"electrons_per_atom": 3.2, "centre_eV": -4.51, "lower_mark_eV": -9.3, "upper_mark_eV": -1.9}, "S 3p": {"electrons_per_atom": 3.7, "centre_eV": -3.31, "lower_mark_eV": -7.1, "upper_mark_eV": -1.0}}, "shares_within_0.3_eV_of_the_valence_band_top_percent": {"C 2p": 81, "N 2p": 16, "S 3p": 2, "the rest": 1}, "shares_within_0.3_eV_of_the_conduction_band_bottom_percent": {"C 2p": 65, "N 2p": 22, "S 3p": 10, "the rest": 4}, "shares_of_the_highest_filled_state_percent": {"C 2p": 85, "N 2p": 14, "the rest": 1}, "shares_of_the_lowest_empty_state_percent": {"C 2p": 62, "N 2p": 24, "S 3p": 10, "the rest": 4}}, "ground_state": {"method": "r²SCAN+rVV10", "program": "our DFT code", "energy_above_hull_meV_per_atom": 322, "magnetic_order": "none"}, "notes_on_the_results": {"notes": ["What a shell has below the lowest energy that is counted, as in the 2s bands of N, O and F, is left out, so its count can be short. That limit may run through a band here, so the marks and centres of H 1s may depend on it."]}, "run_times": {"this_property": ["Our DFT code, r²SCAN+rVV10 single point with density of states (64 atoms, 3×3×3 k-mesh, 252-point k-mesh for the density of states): 89 s on 16 vCPUs (AMD EPYC)."]}}